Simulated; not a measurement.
{"formula": "MgH2", "space_group": "P4_2/mnm", "property": "relaxed structure and ground state", "method": {"name": "rev-vdW-DF2", "program": "VASP 6.6.1", "in_general": "The crystal is relaxed with density functional theory in VASP, a plane-wave PAW code, using rev-vdW-DF2, a nonlocal van der Waals functional, with spin. DFT starts from a learned potential's guess (PET-MAD or PET-OMat) where that lies near the starting structure, and from the starting structure too where the guess goes far. A few collinear magnetic orders are tried wherever a moment survives, and the relaxation keeps the starting symmetry unless such an order lowers it. All this is at 0 K, for perfectly ordered crystals, without zero-point energy, spin–orbit coupling or a Hubbard U. VASP gives the energies, forces and stresses, and our own optimiser moves the atoms and the cell, with the stress corrected for the finite cutoff."}, "structure": {"cell": {"a": 4.508, "c": 3.005}, "sites": [["Mg", "2a", 0, 0, 0], ["H", "4f", 0.304, 0.304, 0]], "relaxed_in": "rev-vdW-DF2", "starting_structure": "a measured one from the Crystallography Open Database", "before_relaxation": {"space_group": "P4_2/mnm", "cell": {"a": 4.517, "c": 3.021}, "sites": [["Mg", "2a", 0, 0, 0], ["H", "4f", 0.306, 0.306, 0]]}}, "values": {"volume_Å3_per_atom": 10.18, "density_g_per_cm3": 1.43, "formation_energy_eV_per_atom": -0.249, "band_gap_eV": 3.81, "least_direct_gap_eV": 4.65, "magnetic_order": "none"}, "measured": ["Measured at an unlisted temperature: a = 4.517 Å and c = 3.021 Å (Ellinger et al., Journal of the American Chemical Society 77, 2647, 1955; COD 4124639). The relaxed volume is 0.9% smaller. In the measured cell, the relaxed fractional coordinates put every atom within 0.02 Å of its measured place."], "notes_on_the_results": {"notes": ["Relaxed MgH₂: space group P4_2/mnm, 6 atoms in the primitive cell, 10.18 Å³ per atom, 1.43 g/cm³", "Neighbours: Mg has 6 H (2 at 1.94 and 4 at 1.95 Å) [MgH₆ octahedron, angles 79 to 101°]. H has 3 Mg (1 at 1.94 and 2 at 1.95 Å). The shortest Mg–Mg distance is 3.01 Å.", "Formation energy: −0.249 eV per atom, from hcp Mg (space group P6_3/mmc) and H₂ molecules.", "Magnetism: no moments survive from a start with parallel spins.", "Band gap (rev-vdW-DF2): 3.81 eV, indirect, from a point near k = (0.17, 0.17, 0.09) to a point near k = (0.4, 0.4, 0.5). The least direct gap is 4.65 eV, at a point near k = (0.35, 0.35, 0.5). Here k is in the reciprocal axes of the conventional cell."]}, "run_times": {"this_calculation": ["VASP, rev-vdW-DF2 single point, 2 runs (6 atoms): 10 s (72 k-points, spin-polarised, light settings) and 21 s (300 k-points) on 16 vCPUs.", "The learned potential PET-OMat, finite-difference Hessian to precondition DFT's relaxation (6 atoms): 13 s on 4 vCPUs (Intel Xeon).", "VASP, rev-vdW-DF2 relaxation (6 atoms, 72 k-points, 3 steps): 24 s on 16 vCPUs (AMD EPYC).", "VASP, rev-vdW-DF2 single point with band energies (6 atoms, 144 k-points, bands at 152 k-points): 32 s on 16 vCPUs (Intel Xeon).", "Together these used 24 vCPU-minutes."]}}